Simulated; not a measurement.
{"formula": "Ni4RuZn5", "space_group": "Pmmm", "property": "magnetic ground state among collinear orders", "method": {"name": "r²SCAN", "program": "dft", "known_error": "On metals with no moment on V to Ni or in an f shell in our tests, it told rightly whether a magnet has a net moment or is an antiferromagnet in 4 of 7, gave moments to 7 of 18 that have no magnetic order, and made weak magnets' moments several times too large. Its competing phases and elements may have used any of our builds. Put on one zero, their energies agreed within 0.13 meV per atom in nine of ten, but about one magnetic run in fifty ended in another state."}, "notes": ["The moments are spins alone, and a site's is that within a sphere whose radius is about 0.4 of its atom's shortest bond.", "r²SCAN can give a metal moments that are too large, or that the real one lacks, and can choose the wrong order."], "caution": "Some of these results are doubtful; see the notes after them.", "values": {"magnetic_order": "antiferromagnetic", "kind_of_order_is_decided_in_this_method": false, "net_moment_μB_per_formula_unit": 0.0, "site_moments_μB": {"Ru": [0.93, -0.93]}, "list_of_orders_from_another_structure_or_filling": [{"order": "parallel spins", "energy_meV_per_magnetic_atom": 0}, {"order": "spins opposed in none of the Ru–Ru pairs at 2.89 Å and all at 14.32 Å", "energy_meV_per_magnetic_atom": 3.1}, {"order": "the ground state's order (spins opposed in 1/4 of the Ru–Ru pairs at 2.89 Å and all at 14.32 Å)", "energy_meV_per_magnetic_atom": 16.1}, {"order": "spins opposed in 1/4 of the Ru–Ru pairs at 2.89 Å and none at 14.32 Å", "energy_meV_per_magnetic_atom": 16.8}]}, "structure": {"cell": {"a": 2.752, "b": 6.196, "c": 14.031}, "sites": [["Ni", "4u", 0, 0.2487, 0.21], ["Ni", "4u", 0, 0.2502, 0.4032], ["Ru", "2m", 0, 0.2532, 0], ["Zn", "1d", 0.5, 0, 0.5], ["Zn", "1h", 0.5, 0.5, 0.5], ["Zn", "2s", 0.5, 0, 0.1111], ["Zn", "2s", 0.5, 0, 0.306], ["Zn", "2t", 0.5, 0.5, 0.1132], ["Zn", "2t", 0.5, 0.5, 0.3057]], "relaxed_in": "r²SCAN", "starting_structure": "a calculated one from the Alexandria database"}, "ground_state": {"method": "r²SCAN", "program": "dft", "energy_above_hull_meV_per_atom": 42}, "notes_on_the_results": {"notes": ["By their coarse meshes of k-points, the list's energies can be several meV off.", "The runs in the list of orders had another structure, spin state or filling of the orbitals than the ground state, so their energies don't measure the coupling of its spins.", "The crystal's relaxation began in space group P4/mmm with 10 atoms in the primitive cell, and didn't keep that symmetry.", "The magnetic order is undecided, since the lowest states are too close to rank with confidence. One of them has a net moment of 1.0 μB per formula unit, and the values are for another. Spins are parallel out to 3.06 Å, and opposed in all of the Ru–Ru pairs at 3.14 Å and in none at 4.11 Å. The spins form (011) layers 2.9 Å apart, two up and two down. In the usual tetragonal axes of the undistorted crystal, they are (102) layers.", "This is the lowest state found from ten collinear starts. The list's distances and energies, per Ru, are from rougher runs with fewer k-points, on the structure to which parallel spins first relaxed. With the two compared states relaxed and with the full k-points, this state lies 3.9 meV per Ru below parallel spins. The list leaves out further states, from +48 up.", "This order ends lower than in the list, after a relaxation that strains the crystal by up to 7.0%.", "Parallel spins gain 45 meV per Ru by a distortion that changes the crystal's symmetry, to which an opposed order led, and the comparison allows for that.", "The ground state leaves out spin–orbit coupling, which is strong on Ru, and can change or remove the moments, and with them the order and any gap."]}}